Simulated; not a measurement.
{"step": "CH3CHCHC(CH3)O* → CH3CCHC(CH3)O* + H*", "face": "CoSi₂(110)", "about": "Part of a network of reactions for the thermal atomic layer deposition of CoSi2 on itself. The slab was cut from the crystal at rev-vdW-DF2's lattice (a = 5.349 Å), and is 7.6 Å thick, with its lowest 60% of atoms held and Co and Si outermost. In rev-vdW-DF2 its surface energy is 16% above that of the lowest face that was tried, (111), at chemical potentials midway between those of the film's equilibria with its two neighbouring solids. In rev-vdW-DF2's tests of this slab with Cl, CO and an adatom, a finer k-mesh than the energies' moved an energy of adsorption by up to 0.03 eV (1.8%), a wider cell (where the site was the same) by 0.02 eV (1.3%), and more held layers by 0.03 eV (1.8%), where the percentages are of those energies' mean size.", "method": "Plane-wave PAW DFT in our DFT code. rev-vdW-DF2 made the structures and vibrations, from starts that learned potentials proposed, and r²SCAN+rVV10, optB88-vdW and RPBE are single points on those structures. optB88-vdW is close kin to rev-vdW-DF2, so their agreement shows little, and RPBE has no dispersion, so it binds large fragments too weakly. A star marks what is adsorbed. Each fragment is alone in its cell on a clean face, where a film that grows is crowded and rough. Energies are electronic, with no zero-point energy unless they say so. The slab is Co30Si60, with its lowest 54 atoms held, in a cell of 1.21 nm² by 25 Å, with a dipole correction. Its k-mesh is 2×2 shifted for structures and 3×3 shifted for energies, which are extrapolated from a Gaussian smearing of 0.2 eV. Each energy had a search for lower electronic states. rev-vdW-DF2's also tested for a magnet, and the other methods have spin only where it found one. Wavenumbers are with the slab held still, so by the reduced mass the stretch of a bond to one of its atoms is too low, by up to about half where that atom is much the lighter. Reactants and products are each at their lowest found, and apart, from runs that aren't among those timed here. Free molecules and solids were relaxed in rev-vdW-DF2 too, in cells and meshes of their own, and each method has one cutoff for them and the slab. Atoms count as bonded within 1.22 times the sum of their covalent radii plus 0.1 Å, and hollows of different stacking aren't told apart.", "search": "The learned potential PET-MAD began 18 scans and 40 guesses with the bonds half made, and refined the lowest, which it also tried at 24 other places. Another learned potential climbed from 32 copies of the lowest tops. DFT tried 4 of the lowest paths, and a lower one may exist. Moves between sites and conformers are taken to be faster than the step. One calculator jumped between all these structures, which is the likely cause of any warning on its trajectory's energy.", "known_errors": ["Against 15 barriers of small molecules on Ru, Rh, Ir and NiAl, derived from measurements (three are those of functionals that match molecular beams, one of them RPBE), the mean absolute error was 0.41 eV (46% of the mean size) in rev-vdW-DF2, 0.50 (55%) in r²SCAN+rVV10, 0.35 (39%) in optB88-vdW and 0.16 (18%) in RPBE. On average rev-vdW-DF2 put the 7 from the gas 0.56 eV (77%) too low, the 5 splittings on the surface 0.29 eV (31%) too low and the 3 recombinations 0.28 eV (22%) too high. In rev-vdW-DF2, 29 differences between them of over 0.2 eV (0.87 on average) were 58% off, and 86% had the right sign. So rev-vdW-DF2 missed our pass mark (0.2 eV and 25%, with differences under 50% off and 85% right in sign). RPBE met it. Trends between faces are barely tested. No measured case had a halogen, a precursor or a large ligand, or was on Mo or a silicide.", "A random 162 steps were searched again on PET-MAD alone, about three times as hard and from another seed. In rev-vdW-DF2 its top was over 0.1 eV lower (about 14% of a typical barrier) in 24, and that much higher in 11. Only 10 of the lower ones were converged saddles that lead to the products, and those were at most 0.5 eV lower.", "As a test of the program alone, VASP made r²SCAN+rVV10 single points on the same structures for 1099 steps of smaller fragments without spin. Its barriers differed from our DFT code's by a mean 0.004 eV (0.6% of their mean size), and by at most 0.03."], "outcome": "The top is a saddle that was converged on DFT's forces, with a negative curvature along its mode. DFT relaxations from its two sides gave the structures before and after it. Those could stop at 0.05 eV/Å, so either may be a shelf and no true minimum.", "top_above_the_reactants_eV": {"rev-vdW-DF2": 0.92, "r²SCAN+rVV10": 0.87, "optB88-vdW": 0.98, "RPBE": 0.99, "range": "0.12 eV, 13% of their mean size (0.11 eV without RPBE)"}, "top_above_the_free_molecule_eV": {"rev-vdW-DF2": -1.24, "r²SCAN+rVV10": -1.54, "optB88-vdW": -1.21, "RPBE": 0.28, "range": "1.82 eV, 170% of their mean size (0.33 eV without RPBE)", "signs": "differ, but only by RPBE's"}, "reaction_energy_eV": {"rev-vdW-DF2": 0.15, "r²SCAN+rVV10": -0.09, "optB88-vdW": 0.22, "RPBE": 0.23, "range": "0.32 eV, 186% of their mean size (0.31 eV without RPBE)", "signs": "differ"}, "rates": {"about": "By transition-state theory, at kT/h over the highest in free energy of the top and the two sides, with no tunnelling, diffusion or count of equivalent paths. Where two fragments meet, a constant is per site, and is to be multiplied by both coverages. The adsorbate's atoms vibrate harmonically on a rigid slab, with imaginary modes and those under 50 cm⁻¹ raised to that, which understates the entropy of what is loosely bound.", "°C": [200, 300, 400], "forward": {"rev-vdW-DF2_zero_point_change_to_the_top_eV": -0.14, "rev-vdW-DF2_prefactor_over_the_top_at_300_°C_per_s": "1.3e+13", "log10_rate_constant_per_s": {"rev-vdW-DF2": [4.8, 6.3, 7.4], "r²SCAN+rVV10": [5.3, 6.7, 7.7], "optB88-vdW": [4.1, 5.8, 6.9], "RPBE": [4.0, 5.7, 6.8], "range": [1.3, 1.0, 0.9], "range_without_RPBE": [1.2, 0.9, 0.8]}}, "backward": {"rev-vdW-DF2_zero_point_change_to_the_top_eV": -0.03, "rev-vdW-DF2_prefactor_over_the_top_at_300_°C_per_s": "1.0e+13", "log10_rate_constant_per_s": {"rev-vdW-DF2": [5.2, 6.6, 7.6], "r²SCAN+rVV10": [3.1, 4.9, 6.1], "optB88-vdW": [5.2, 6.6, 7.6], "RPBE": [5.2, 6.6, 7.6], "range": [2.1, 1.7, 1.5], "range_without_RPBE": [2.1, 1.7, 1.5]}}, "from_the_gas": {"about": "Of an ideal gas that is trapped at every collision, and then either leaves or takes this step, on 15 sites a nm².", "collisions_per_site_and_s_at_10_Pa": [8800.0, 8000.0, 7400.0], "log10_chance_per_collision": {"rev-vdW-DF2": [0.0, 0.0, 0.0], "r²SCAN+rVV10": [0.0, 0.0, 0.0], "optB88-vdW": [0.0, 0.0, 0.0], "RPBE": [-8.6, -8.1, -7.8], "range": [8.6, 8.1, 7.8], "range_without_RPBE": [0.0, 0.0, 0.0]}}}, "in_rev-vdW-DF2": {"apart": {"CH3CHCHC(CH3)O*": "C to 1 Co (×2); C to 1 Si; O to 1 Si", "CH3CCHC(CH3)O*": "C to 1 Co and 1 Si; C to 1 Co; O to 1 Si", "H*": "H to 1 Co and 1 Si"}, "along_the_path": {"before": {"eV_against_the_top_on_the_structures_mesh": -0.36, "parting_C5–H6_Å": 1.18, "bonded": "C to 1 Co and 1 Si; H to 1 Co; O to 2 Si"}, "top": {"eV_against_the_top_on_the_structures_mesh": 0.0, "parting_C5–H6_Å": 1.73, "bonded": "C to 1 Co and 1 Si; H to 1 Co; O to 2 Si"}, "after": {"eV_against_the_top_on_the_structures_mesh": -0.32, "parting_C5–H6_Å": 2.8, "bonded": "C to 1 Co and 1 Si; H to 1 Co and 1 Si; O to 2 Si"}}, "at_the_top": {"bonds_to_the_slab_Å": {"C5–Si(s)": [1.93], "C5–Co(s)": [2.13], "H6–Co(s)": [1.5], "O14–Si(s)": [1.85, 1.91]}, "own_bonds_Å": {"C1–C5": 1.54, "C5–C7": 1.48, "C7–C9": 1.34, "C9–C10": 1.49, "C9–O14": 1.41}, "bader_charge_e": -1.64, "bader_charges_e": {"C1": 0.03, "C5": -0.68, "C7": 0.0, "C9": 0.38, "C10": 0.04, "O14": -1.42}, "work_function_eV": {"clean": 5.09, "with_it": 4.4}, "d_band_centre_of_the_bonded_atoms_when_clean_eV": -1.17, "largest_move_of_a_slab_atom_Å": 0.15, "wavenumbers_cm-1": "668i 77 121 141 159 198 216 230 246 294 310 392 443 494 528 557 649 819 840 926 971 1013 1019 1030 1128 1149 1314 1354 1365 1412 1420 1426 1428 1641 1947 2913 2918 2969 2974 2999 3028 3042", "structure_Å": "C1 0.00 0.00 2.76; H2 -0.63 0.50 3.51; H3 -0.58 -0.82 2.33; H4 0.87 -0.44 3.28; C5 0.49 1.01 1.70; H6 -1.04 1.83 1.60; C7 1.29 2.02 2.42; H8 1.71 1.64 3.36; C9 1.54 3.33 2.26; C10 2.31 4.19 3.21; H11 2.62 3.61 4.09; H12 1.69 5.04 3.53; H13 3.21 4.61 2.73; O14 1.12 4.05 1.13; Co(s) -0.87 1.52 0.14; Si(s) 1.05 0.13 0.08; Si(s) -0.25 3.71 -0.08; Si(s) 2.43 4.64 -0.12"}}, "notes": ["No barrier was sought between the gas and its adsorbed state."], "run_times": ["a search for a fragment's poses with the learned potential PET-MAD (104 atoms): 872 s on 16 vCPUs (Intel Xeon).", "a search for a step's saddles with the learned potential PET-MAD (104 atoms): 2,060 s on 16 vCPUs (Intel Xeon).", "rev-vdW-DF2 search for a saddle and its ends in our DFT code, with the learned potential PET-MAD choosing the steps, 2 runs (104 atoms): 453 to 843 s each on 16 vCPUs (AMD EPYC).", "rev-vdW-DF2 relaxation of a slab in our DFT code (90 atoms): 25 s on 16 vCPUs (AMD EPYC).", "rev-vdW-DF2 single point on a slab in our DFT code, with a search for lower electronic states, 3 runs (90 to 104 atoms): 59 to 470 s each on 16 vCPUs (AMD EPYC, Intel Xeon).", "r²SCAN+rVV10 single point on a slab in our DFT code, with a search for lower electronic states, 2 runs (90 to 104 atoms): 132 to 401 s each on 16 vCPUs (AMD EPYC, Intel Xeon).", "optB88-vdW single point on a slab in our DFT code, with a search for lower electronic states, 2 runs (90 to 104 atoms): 86 to 154 s each on 16 vCPUs (Intel Xeon).", "RPBE single point on a slab in our DFT code, with a search for lower electronic states, 2 runs (90 to 104 atoms): 38 to 41 s each on 16 vCPUs (AMD EPYC).", "searches for saddles and their ends with a learned potential, and not DFT (104 atoms): 20 s on one shared H100.", "rev-vdW-DF2 force constants of an adsorbate by finite differences in our DFT code, 3 runs (104 atoms): 423 to 1,158 s each on 16 vCPUs (AMD EPYC, Intel Xeon)."]}